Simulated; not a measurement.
{"property": "capture of carriers at a defect's level", "host": "wurtzite AlN", "formula": "AlN", "space_group": "P6_3mc", "defect": "Si on a site of Al next to Zr on a site of Al", "symbol": "Si_Al–Zr_Al", "level": "(0/-1)", "method": "Every value is calculated by DFT, and not measured, in our plane-wave PAW DFT code. Each is under its method's name: the screened hybrid HSE06; DD-r²SCAN, which is r²SCAN with a share of 1/ε∞ = 0.236 of unscreened exact exchange; the middle-range hybrid HISS; or plain r²SCAN, whose gap is too narrow. The cell has 160 sites, on r²SCAN's lattice, with one mean-value k-point and smooth cutoffs centred on 480 eV (HSE06 and HISS) and 510 eV (DD-r²SCAN and r²SCAN). Each charge's start came from a search of many sites, shapes and spins in r²SCAN and HSE06, on an earlier build. HSE06 relaxed those starts. To find two states that a downhill path joins, one charge's structure is then given the other charge and relaxed. Each method relaxed both states at those spins, and followed each along the line through the minima, with closed shells kept unpolarised. Lower electronic states were searched for at both minima's structures, and not at the other points. The points take a looser SCF tolerance than the default, which moved a test's energy by under 0.2 meV. Where the carrier leaves its orbital on the defect, the difference of the two curves is extended as a straight line. Levels have Kumagai and Oba's correction (Phys. Rev. B 89, 195205), and count from that method's own band edges. The ions beyond the cell are added, as a second vibration that a point charge displaces, to the relaxation energies, Huang–Rhys factors, light, barriers and cross-sections. Cross-sections follow Alkauskas, Yan and Van de Walle (Phys. Rev. B 90, 075202), on each method's anharmonic curves. All take HSE06's electron–phonon coupling with the bands within 26 meV of the edge, uncorrected for the cell's charge, and a point charge's Sommerfeld factor at HSE06's harmonic mean mass. That analysis is by our own code. There is no spin–orbit coupling, dispersion term, vibrational entropy or narrowing of the gap by vibrations.", "lab_check": {"result": "This kind missed most of the marks that were set before it was compared with measurements. Only its levels passed. The figures are HSE06's, mostly for Si, Ge and GaN, and no gate oxide or silicon nitride was checked.", "levels": "Passed in HSE06 and DD-r²SCAN, and missed in the other two. 55 of 57 were found, and missed by 0.13 eV on average (10% of the gap), and by up to 0.67. DD-r²SCAN's missed by 0.13, HISS's by 0.18 and r²SCAN's by 0.28. Differences within a host missed by 0.14 eV, which is 90% of their mean size, though those over 0.2 eV had the right sign in 93% of pairs. The only three in oxides (Ga₂O₃ and ZnO) were all about 0.4 eV too shallow (34 to 71% of their depth). HSE06's gaps of GaN and AlN are 8% too narrow, and the other hybrids' 5 to 16% too wide. Oxides' gaps may be further off.", "relaxation_energies": "Missed. 20 were too large by 0.17 eV on average (53% of the measured mean), as an offset and not a factor, and the other hybrids' were larger still. In GaN about 0.07 eV of that comes from how the measured ones are defined. Changes within a host were good to 28%, and those over 0.1 eV had the right sign in 96% of pairs. Ten phonon energies were 37% too low, largely as they leave out the ions beyond the cell.", "light": "Missed. All 16 energies were too low, by 0.45 eV on average (17%; DD-r²SCAN's missed by 12% and HISS's by 11%) and by up to 1.3 in ZnO, though changes over 0.2 eV within a host all had the right sign. Ten widths in GaN were within 11% on average, but their order was unreliable.", "cross_sections": "Missed badly. 30 of 44 got a value. The 16 that release under three times their relaxation energy were off by a median factor of 10, and by up to 10⁵. The other 14 were off by a median factor of about 6,000, and by up to 10¹⁰ or more, nearly all too low, as were all 7 at attractive centres.", "barriers": "Missed. The cross-sections' own had a value for only 11, which missed by 0.02 eV on average, or as much as their size. Of the 16 classical barriers on the curves, 8 were under 0.1 eV, and the rest were 0.12 to 2.3 eV. So a high barrier or a small cross-section here doesn't show that the real capture is slow."}, "known_error": "A random sample, of 69 levels of 25 defects, was repeated in HSE06 in a cell about twice as large, at one k-point. In gaps over 2 eV the levels moved by 0.3% of the gap on average, the relaxation energies by 1.5% of their mean and the barriers by 5% of theirs. In narrower gaps those were 1.3%, 7% and 27%, the last mostly in a few cases. Cross-sections typically moved under twofold, but at worst by over 10⁵ (in Ge). By the later, fuller set of those repeats, about one in nine distances between the minima, and one in seven Huang–Rhys factors, moved by 10% or more. Searching 26 crossings in all coordinates changed their barriers by about 20% of their mean, and lowered 5 by over 0.1 eV. In a small cell, VASP's HSE06 repeated 172 sums of the two relaxation energies to 0.3% of their mean in the wider gaps, and to 0.5% in the narrower. In one more it ended in another electronic state, and was 55% higher. A barrier that rests on an extended curve is rough. Searching 61 defects again, with three times the random moves, found a lower state at 7 of their 183 stable charges (4%).", "definitions": "Q is the mass-weighted distance along the straight line from the higher charge's minimum (x = 0) to the lower's (x = 1). A charge's relaxation energy is its energy at the other's structure above its own minimum. Its phonon energy is from the cell's curvature along Q about that minimum, and its Huang–Rhys factor counts the phonons in its relaxation. A barrier on the curves is the least classical energy at which the two states meet, with the carrier at its band's edge. Tunnelling or a crossing off the line can make a real activation energy far lower, and a repulsive centre's field adds to it. Marcus's is (released − λ)²/4λ, for the mean relaxation energy λ, where the two are within twofold. A capture is inverted if it releases more than the final charge's relaxation energy. Light's energies are vertical ones, between the level and that band's edge. They're given where they lie in the gap and both charges keep the carrier on the defect, and don't show that it glows. A width is at half height, for a Gaussian. It takes one vibration along the line for all those in the cell, and so is narrower than they would give wherever soft and stiff ones both take part. A cross-section is for direct capture by many phonons alone, into one final structure, and is the coefficient over √(3kT/m), with the density-of-states mass. It leaves out capture through excited or hydrogen-like states, other vibrations, Auger capture and light, so a real one can be far larger. The carrier is taken to be in its band, though many oxides trap holes by themselves. A host's atom between the sites, with an empty site beside it, has sometimes just swung aside by about 1 Å, with its bonds whole. A small v is a vacancy.", "notes_with_values_in_HSE06_unless_they_name_another_method": ["Some of these results are doubtful; see the notes after them."], "band_gap_eV": {"HSE06": 5.59, "DD-r²SCAN": 6.65, "HISS": 6.62, "r²SCAN": 4.91}, "level_above_valence_band_eV": {"HSE06": 5.57, "DD-r²SCAN": 6.2, "HISS": 6.25, "r²SCAN": 4.99}, "distance_between_the_minima_u½Å": {"HSE06": 1.69, "DD-r²SCAN": 1.54, "HISS": 1.65, "r²SCAN": 1.57}, "longest_move_of_an_atom_Å": {"HSE06": 0.15, "DD-r²SCAN": 0.13, "HISS": 0.14, "r²SCAN": 0.14}, "part_of_each_relaxation_energy_from_ions_beyond_the_cell_eV": 0.2, "states": [{"charge": 0, "net_spin_μB": 2, "structure_in_HSE06": "One Si lies on a 4-fold site of Al, with 4 N at 1.71 to 1.79 Å. One Zr lies 0.35 Å from a 4-fold site of Al, with 5 N at 2.12 to 2.67 Å. Those two atoms are 3.20 Å apart.", "relaxation_energy_eV": {"HSE06": 0.84, "DD-r²SCAN": 0.8, "HISS": 0.85, "r²SCAN": 0.79}, "phonon_energy_meV": {"HSE06": 42, "DD-r²SCAN": 45, "HISS": 44, "r²SCAN": 43}, "Huang_Rhys_factor": {"HSE06": 17.0, "DD-r²SCAN": 15.0, "HISS": 16.0, "r²SCAN": 16.0}}, {"charge": -1, "net_spin_μB": 1, "structure_in_HSE06": "One Si lies on a 4-fold site of Al, with 4 N at 1.68 to 1.80 Å. One Zr lies 0.41 Å from a 4-fold site of Al, with 5 N at 2.12 to 2.71 Å and 2 Al at 2.63 to 2.73 Å. Those two atoms are 3.23 Å apart.", "relaxation_energy_eV": {"HSE06": 0.63, "DD-r²SCAN": 0.68, "HISS": 0.7, "r²SCAN": 0.61}, "phonon_energy_meV": {"HSE06": 40, "DD-r²SCAN": 43, "HISS": 41, "r²SCAN": 41}, "Huang_Rhys_factor": {"HSE06": 12.0, "DD-r²SCAN": 13.0, "HISS": 14.0, "r²SCAN": 12.0}}], "electron_capture": {"reaction": "Si_Al–Zr_Al(0) + e⁻ → Si_Al–Zr_Al(-1)", "centre": "neutral", "energy_released_eV": {"HSE06": 0.02, "DD-r²SCAN": 0.45, "HISS": 0.37, "r²SCAN": -0.08}, "barrier_on_the_curves_eV": {"DD-r²SCAN": 0.02, "HISS": 0.05}, "Marcus's_barrier_eV": {"HSE06": 0.17, "DD-r²SCAN": 0.03, "HISS": 0.05, "r²SCAN": 0.22}, "absorbed_light_that_frees_the_carrier_eV": {"HSE06": 0.86, "DD-r²SCAN": 1.25, "HISS": 1.22, "r²SCAN": 0.71}, "direct_multiphonon_cross_section_at_300_K_cm²": {"HSE06": 3.9e-17, "DD-r²SCAN": 1.1e-14, "HISS": 6.2e-15, "r²SCAN": 3.4e-18}, "its_range_among_the_hybrids_in_decades": 2.5, "in_HSE06": {"coupling_eV_per_u½Å": 0.085, "coupling_taken_at": "Si_Al–Zr_Al(-1)", "Sommerfeld_factor_at_300_K": 1.0, "coefficient_at_300_K_cm³_per_s": 8.3e-10, "cross_section_cm²": {"150 K": 3e-18, "450 K": 1.3e-16}, "its_activation_energy_near_300_K_eV": 0.09}}, "hole_capture": {"reaction": "Si_Al–Zr_Al(-1) + h⁺ → Si_Al–Zr_Al(0)", "centre": "attractive", "energy_released_eV": {"HSE06": 5.57, "DD-r²SCAN": 6.2, "HISS": 6.25, "r²SCAN": 4.99}, "barrier_on_the_curves_eV": {"HSE06": "over 2.5", "DD-r²SCAN": "over 2.5", "HISS": "over 2.5", "r²SCAN": "over 2.5"}, "Marcus's_barrier_eV": {"HSE06": "over 2.5", "DD-r²SCAN": "over 2.5", "HISS": "over 2.5", "r²SCAN": "over 2.5"}, "emitted_light_eV": {"HSE06": 4.73, "DD-r²SCAN": 5.4, "HISS": 5.4, "r²SCAN": 4.19}, "its_width_at_0_K_eV": {"HSE06": 0.56, "DD-r²SCAN": 0.55, "HISS": 0.56, "r²SCAN": 0.55}, "doubts_on_the_cross_section": "In HSE06 the capture releases over three times its relaxation energy, where one vibration gives far too little, and other routes usually take over. An attractive centre often captures much faster through its hydrogen-like states.", "direct_multiphonon_cross_section_at_300_K_cm²": {"HSE06": "under 1e-24", "DD-r²SCAN": "under 1e-24", "HISS": "under 1e-24", "r²SCAN": "under 1e-24"}, "in_HSE06": {"coupling_eV_per_u½Å": 0.048, "coupling_taken_at": "Si_Al–Zr_Al(-1)", "Sommerfeld_factor_at_300_K": 16.0}}, "agreement_between_methods": {"the_level_lies": {"in the gap's upper half": "HSE06, DD-r²SCAN and HISS", "outside the gap": "r²SCAN"}, "the_lower_barrier_on_the_curves_is": {"the electron's": "HSE06, DD-r²SCAN, HISS and r²SCAN"}, "the_electron's_capture_is": {"not inverted": "HSE06, DD-r²SCAN, HISS and r²SCAN"}, "the_hole's_capture_is": {"inverted": "HSE06, DD-r²SCAN, HISS and r²SCAN"}, "range_of_λ_among_the_hybrids_as_percent_of_its_mean": 5}, "atoms_in_HSE06": {"orbital_that_takes_the_carrier": "By Löwdin's projections at x = 0.5 and one k-point, which can make like atoms differ, it has 41% on Zr1 (mostly d), 12% on Al1 (mostly p) and 6% on Al2 (mostly p), and 6% on the half of the atoms that is furthest from the defect.", "bonds_and_near_distances_that_change_most_Å_from_0_to_-1": ["Al1–Zr1 2.801 → 2.630", "Al1–N9 1.886 → 1.974", "Al2–N10 1.889 → 1.955", "Al5–N8 1.923 → 1.860", "Al4–N11 1.903 → 1.965", "N8–Al3 1.916 → 1.865"], "columns": "atom | place at x = 0, in Å from the defect's middle | move to x = 1, in Å | moments at x = 0 and 1, in μB | Bader charges likewise", "nearest_atoms": ["Si1 | 1.59 -0.01 0.19 | 0.02 0.01 0.03 | 0.04 0.02 | 3.13 3.13", "Zr1 | -1.59 0.01 -0.19 | 0.00 -0.05 -0.06 | 1.04 0.60 | 1.62 1.13", "N1 | 0.34 -0.99 -0.43 | 0.04 0.00 0.08 | 0.07 0.04 | -2.43 -2.43", "N2 | 3.05 -0.81 -0.39 | 0.02 0.01 0.01 | 0.00 0.00 | -2.47 -2.47", "N3 | 1.54 0.02 1.97 | 0.02 0.02 0.03 | 0.00 0.00 | -2.47 -2.47", "N4 | 1.51 1.69 -0.39 | 0.01 0.00 0.01 | 0.01 0.01 | -2.46 -2.47", "N5 | -1.61 2.10 -0.51 | 0.00 -0.01 -0.01 | 0.05 0.03 | -2.37 -2.39", "N6 | -3.42 -1.02 -0.49 | -0.04 0.00 0.04 | 0.06 0.03 | -2.38 -2.39", "N7 | -1.59 0.02 2.13 | 0.01 -0.02 -0.01 | 0.04 0.02 | -2.40 -2.40", "N8 | -1.62 0.04 -2.85 | -0.03 0.09 -0.10 | 0.06 0.02 | -2.54 -2.55", "Al1 | -0.01 -0.89 -2.32 | -0.13 -0.04 0.07 | 0.11 0.04 | 2.46 2.37", "Al2 | -3.21 -0.92 -2.35 | 0.09 -0.03 0.03 | 0.07 0.01 | 2.48 2.45", "Al3 | -1.60 1.89 -2.36 | 0.00 0.01 -0.01 | 0.06 0.04 | 2.48 2.48", "N9 | 1.52 0.02 -2.95 | -0.04 -0.02 0.02 | 0.01 0.01 | -2.49 -2.48", "Al4 | -1.60 -3.54 -2.32 | 0.01 0.09 0.05 | 0.02 -0.02 | 2.48 2.47", "N10 | -4.73 0.03 -2.94 | 0.02 -0.02 0.02 | 0.00 0.00 | -2.49 -2.48", "Al5 | -1.61 0.03 -4.77 | -0.01 0.02 -0.03 | 0.01 0.01 | 2.48 2.48", "N11 | -1.60 -5.35 -2.91 | 0.00 0.04 0.02 | 0.00 0.00 | -2.48 -2.48"]}, "curves_in_HSE06": {"columns": "x | Q in u½Å | the cell's energy in eV above its own minimum, of Si_Al–Zr_Al(0) | of Si_Al–Zr_Al(-1). Brackets mark a point that the curve leaves out, as one charge's electrons are changing their state there or before it, and a dash one that wasn't obtained.", "points": ["-1.93 | -3.27 | 2.608 | –", "-1.45 | -2.45 | 1.415 | –", "-0.98 | -1.66 | 0.619 | –", "-0.48 | -0.81 | 0.143 | (0.768)", "0.00 | 0.00 | 0.000 | 0.427", "0.25 | 0.42 | 0.038 | 0.250", "0.50 | 0.85 | 0.153 | 0.117", "0.75 | 1.27 | 0.351 | 0.031", "1.00 | 1.69 | 0.640 | 0.000", "1.54 | 2.60 | 1.614 | 0.184", "1.95 | 3.30 | 2.721 | 0.632", "2.36 | 4.00 | 4.192 | 1.423", "2.79 | 4.72 | 6.058 | 2.620"]}, "host_crystal": {"primitive_cell_Å": ["3.1071 0.0000 0.0000", "-1.5536 2.6908 0.0000", "0.0000 0.0000 4.9789"], "supercell_matrix": [[-4, 0, 0], [1, -2, 2], [2, 5, 0]], "nearest_image_Å": 12.4, "means_over_directions_in_r²SCAN": {"optical_permittivity": 4.24, "static_permittivity": 8.23, "mean_longitudinal_optical_phonon_meV": 113}, "masses_of_one_band_and_valley_in_HSE06": {"electron": {"density_of_states": 0.3, "harmonic_mean": 0.3}, "hole": {"density_of_states": 1.6, "harmonic_mean": 0.64}}}, "notes_on_the_results": {"notes_with_values_in_HSE06_unless_they_name_another_method": ["This Si_Al–Zr_Al(-1) lies 0.60 eV above the lowest that was found at that charge, and so is metastable. The level between the two charges' lowest states is at 4.97 eV from the valence band's edge.", "At the other charge's structure Si_Al–Zr_Al(-1) has a lower electronic state than the one whose values are given: by 0.10 eV in HISS (net spin 3 μB).", "In r²SCAN the level lies outside the gap, so one of the two charges would give up its carrier to a band."]}, "run_times": ["HSE06 relaxation and search for lower electronic states in our DFT code, 4 runs (160 atoms): 24 to 43 s each on one H100.", "HSE06 in our DFT code: both charges' relaxations, the points of both curves, and the searches for lower electronic states (160 atoms): 176 s on one H100.", "HSE06 relaxation of the perfect supercell, and band edges in the primitive cell, in our DFT code (160 atoms): 16 s on one H200.", "HSE06 electron–phonon couplings with the band edges in our DFT code (160 atoms): 66 s on one H100.", "DD-r²SCAN in our DFT code: both charges' relaxations, the points of both curves, and the searches for lower electronic states (160 atoms): 243 s on one H100.", "DD-r²SCAN relaxation of the perfect supercell, and band edges in the primitive cell, in our DFT code (160 atoms): 17 s on one H200.", "HISS in our DFT code: both charges' relaxations, the points of both curves, and the searches for lower electronic states (160 atoms): 331 s on one H100.", "HISS relaxation of the perfect supercell, and band edges in the primitive cell, in our DFT code (160 atoms): 34 s on one H200.", "r²SCAN in our DFT code: both charges' relaxations, the points of both curves, and the searches for lower electronic states (160 atoms): 597 s on 32 vCPUs (Intel Xeon 6975P-C).", "r²SCAN relaxation of the perfect supercell, and band edges in the primitive cell, in our DFT code (160 atoms): 12 s on one H200."]}